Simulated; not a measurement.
{"material": "amorphous SiO₂/largely crystalline HfO₂ with an oxide layer of 75% V and 25% Tc", "family": "dipole layers between amorphous silica and largely crystalline hafnia", "design": {"dopant": "Tc", "codopant": "V", "share": 75}, "added_cations_1e14_per_cm2": {"Tc": 1.81, "V": 5.44}, "method": "Learned potentials made this structure. NEP89 quenched the two films, and PET-MAD relaxed them, and then, with every mass set to 25 u, melted the middle of the stack at 5000 K, held it at 3200 K for 4.5 ps, cooled it to 1400 K in 9 ps and then to 100 K, and relaxed it. r²SCAN at 500 eV (PAW, Γ point, dipole correction) then relaxed it for up to 12 steps, towards 0.12 eV/Å. Atoms tagged 0 stayed where the potentials put them, and those tagged 2 moved as one body. The undoped stacks' and crystalline oxides' values were calculated beforehand in the DFT code, with the same PAW files. A threshold shift is the vacuum step of a blank, which is the same stack with a layer of HfO₂, less this stack's. In trials with Tc alone, no chain of bonds joined the silica to the hafnia in 8 of 11 cells. The shift of such a cell is that of two separate faces with the oxide between them, and not of a bonded gate stack.", "check_against_measurements": "This method missed its check: for six elements, differences between mean shifts were 0.32 V off, where 0.25 was allowed and predicting no change gives 0.44. That supports a large change's direction, and not its size. The other quantities are unchecked. No measured shift was compared for Tc. No measured shift was compared for V.", "limits": "There is no silicon channel, gate metal or fixed charge, and the layer was put at the interface by hand. The potentials have no explicit long-range electrostatics. PET-MAD's energies favour large dipoles more than r²SCAN's do, so it probably exaggerates differences between layers. The slab's free faces can set its gap. The melt's height is fixed by an assumed volume for each oxide, which the added thickness mostly repeats.", "note": "This is one small glass. Its step scatters from glass to glass by 0.6 to 1.2 V, depending on the layer, so only the mean of many is a prediction. A state's shares are as the DFT code divides it among the atoms, and another division would give other shares.", "zero_of_the_shifts": "The blank only adds HfO₂ to HfO₂, which should shift nothing, yet its vacuum step lies 0.26 ± 0.05 V from that of the stack with no layer, for an unknown cause. So the zero of these shifts is unsure by about that much, and those from the blank were mostly more negative than the measured ones. This layer's mean shift is negative from the blank and positive from the stack with no layer, so the calculation doesn't show which way it moves a threshold.", "r2SCAN": {"vacuum_step_hafnia_less_silica_eV": -2.188, "slab_gap_eV": 1.565, "highest_filled_state_shares": {"O": 0.95, "Si": 0.03, "Hf": 0.01, "V": 0.01, "Tc": 0.0}, "lowest_empty_state_shares": {"O": 0.48, "Si": 0.0, "Hf": 0.02, "V": 0.04, "Tc": 0.46}, "threshold_shift_V": 0.822, "largest_force_left_eV_per_angstrom": 0.645, "dopants": {"Tc": {"effective_coordination_number": 3.87, "oxygen_bond_angstrom": 1.711, "share_of_its_oxygens_on_Si": 0.0, "share_of_its_oxygens_on_Hf": 0.5}, "V": {"effective_coordination_number": 3.63, "oxygen_bond_angstrom": 1.701, "share_of_its_oxygens_on_Si": 0.15, "share_of_its_oxygens_on_Hf": 0.5}}, "Si_O_Si_bridges": 45, "oxygens_on_one_Si": 6, "O_O_bonds": 0}, "structure_from_the_learned_potentials": {"cell_angstrom": [10.5, 10.5, 31.0], "elements": "O O O O O Si Si O Si Si Si Si O O O O O O Si O O O Si O Si Si O Si Si O O O O O O Si O O O O Si O O O O Si Si Si O O O Si Si Si O O O O O O O Si O O O Si O O Si Si O O Hf O O O Hf Hf O O O O Hf O O Hf O O Hf O Hf O O O Hf O O O O O Hf Hf O O O O O O O Hf O O O O O O O Hf Hf Hf Hf O O O O O Hf O O Hf Hf O O Hf Hf O O Hf Hf O Hf Hf O O O O O O O O O V O O O V O V V O O O V O O O O O Tc V Tc O O O", "tags": "000111011101001011000011101100111010001100010100101011000010011110001111122112112121112111222211122221122222211211121122211122222212112112111221111111111111111111111111111111", "positions_angstrom": [[0.65, 7.372, 8.937], [7.923, 1.244, 9.166], [8.606, 9.774, 6.153], [2.15, 2.992, 13.376], [3.169, 9.537, 10.761], [8.065, 6.672, 10.25], [7.054, 9.508, 6.596], [7.01, 6.795, 11.457], [8.156, 2.819, 9.522], [5.581, 6.21, 11.839], [3.577, 5.791, 7.528], [3.268, 8.278, 11.839], [9.646, 9.429, 8.46], [1.666, 3.479, 5.601], [8.936, 7.994, 10.408], [0.365, 2.667, 7.699], [0.267, 4.532, 12.358], [2.491, 7.084, 11.083], [6.63, 6.561, 7.331], [2.725, 1.775, 7.222], [2.504, 6.864, 6.929], [7.392, 6.573, 8.776], [2.573, 1.539, 12.878], [1.532, 0.939, 11.795], [6.775, 3.524, 12.044], [6.426, 0.661, 8.903], [5.721, 0.507, 10.382], [9.449, 4.221, 11.517], [10.016, 9.482, 6.892], [9.395, 3.806, 5.828], [9.49, 2.969, 10.453], [9.075, 5.453, 10.535], [5.352, 10.078, 13.023], [0.58, 0.2, 6.709], [6.419, 2.013, 12.486], [1.262, 1.297, 7.712], [8.175, 3.65, 8.141], [7.003, 2.709, 5.902], [6.904, 3.448, 10.4], [4.772, 5.909, 10.485], [0.353, 3.848, 6.552], [1.536, 0.612, 9.141], [5.041, 6.431, 7.62], [3.967, 1.562, 12.101], [3.737, 4.37, 6.782], [1.909, 6.534, 15.231], [5.783, 1.675, 6.211], [3.136, 2.977, 6.217], [8.255, 3.933, 12.584], [4.432, 2.27, 5.484], [2.526, 0.683, 14.307], [7.929, 3.869, 6.555], [3.169, 5.736, 10.492], [1.76, 10.393, 10.582], [6.676, 9.743, 8.168], [6.801, 7.912, 6.426], [5.627, 1.62, 7.846], [6.175, 0.134, 5.769], [7.65, 10.234, 17.398], [0.434, 5.36, 7.169], [0.163, 8.031, 6.476], [10.228, 8.512, 9.648], [0.577, 9.314, 10.735], [5.774, 4.74, 12.545], [2.796, 8.844, 13.239], [0.928, 6.899, 7.382], [2.892, 5.455, 8.959], [7.207, 5.324, 6.444], [5.406, 0.819, 11.982], [1.808, 4.449, 12.826], [2.703, 4.566, 11.477], [2.171, 5.516, 13.978], [7.356, 4.2, 18.32], [1.554, 0.175, 23.503], [10.298, 8.281, 25.513], [9.29, 4.382, 17.41], [6.677, 7.729, 20.117], [3.301, 1.592, 23.987], [6.86, 5.511, 16.814], [10.329, 1.404, 21.886], [6.803, 0.222, 25.458], [0.563, 7.367, 14.794], [10.299, 6.84, 23.99], [6.755, 9.14, 21.706], [6.814, 6.534, 21.853], [8.324, 4.957, 21.392], [5.05, 7.955, 23.7], [1.465, 1.497, 19.846], [1.667, 0.195, 21.421], [10.291, 9.359, 18.12], [5.051, 9.428, 25.088], [8.562, 5.427, 23.504], [3.3, 0.223, 25.459], [8.547, 7.953, 23.702], [4.414, 8.898, 14.47], [5.091, 0.042, 15.839], [5.908, 7.743, 15.234], [6.797, 8.281, 25.516], [5.05, 2.706, 23.696], [6.802, 5.471, 25.459], [5.051, 4.178, 25.087], [1.466, 5.334, 21.276], [10.256, 6.63, 21.56], [10.303, 5.472, 25.463], [3.301, 5.473, 25.461], [3.301, 8.283, 25.514], [8.562, 0.175, 23.504], [1.553, 5.425, 23.504], [10.303, 0.221, 25.461], [0.019, 8.035, 20.007], [10.34, 4.061, 21.631], [8.551, 2.704, 23.701], [3.268, 6.469, 21.907], [10.468, 9.423, 21.454], [3.296, 9.292, 21.789], [1.55, 7.953, 23.703], [0.779, 4.37, 19.294], [3.445, 7.878, 20.388], [3.299, 6.843, 23.988], [6.798, 6.842, 23.99], [1.551, 9.428, 25.089], [2.014, 0.765, 17.151], [8.911, 0.836, 19.792], [6.573, 2.43, 17.341], [5.055, 0.179, 23.503], [10.302, 3.031, 25.511], [8.551, 9.427, 25.089], [6.799, 3.032, 25.512], [1.553, 2.704, 23.699], [1.553, 4.177, 25.088], [8.405, 10.227, 21.511], [3.303, 3.031, 25.513], [8.528, 8.654, 19.961], [5.105, 5.064, 21.397], [6.8, 1.594, 23.988], [9.719, 1.503, 17.413], [3.158, 3.297, 18.247], [8.554, 4.177, 25.088], [5.068, 0.037, 21.42], [6.812, 1.123, 21.776], [10.314, 2.609, 20.246], [10.302, 1.59, 23.987], [5.052, 5.428, 23.502], [3.212, 4.046, 20.917], [8.568, 7.766, 16.057], [6.718, 3.998, 21.848], [3.616, 9.322, 17.794], [4.938, 6.502, 19.98], [5.08, 9.064, 19.962], [6.561, 7.875, 17.966], [1.746, 6.838, 19.904], [6.934, 7.207, 16.5], [7.473, 1.23, 14.99], [0.562, 2.201, 15.33], [10.466, 10.077, 15.361], [3.846, 2.901, 19.595], [5.184, 2.638, 14.978], [9.744, 8.477, 14.915], [2.838, 0.016, 18.48], [10.066, 6.665, 18.43], [7.58, 5.776, 19.601], [5.413, 3.678, 19.562], [0.184, 5.243, 17.846], [1.367, 5.658, 16.56], [4.679, 7.461, 12.497], [1.93, 9.41, 19.671], [3.157, 7.519, 15.46], [3.409, 1.339, 21.879], [6.076, 1.529, 15.852], [1.23, 0.8, 15.525], [9.104, 0.122, 18.147], [9.061, 8.601, 13.508], [8.504, 3.436, 19.825], [4.113, 1.018, 19.385]]}, "structure_after_r2SCAN": {"cell_angstrom": [10.5, 10.5, 31.0], "elements": "O O O O O Si Si O Si Si Si Si O O O O O O Si O O O Si O Si Si O Si Si O O O O O O Si O O O O Si O O O O Si Si Si O O O Si Si Si O O O O O O O Si O O O Si O O Si Si O O Hf O O O Hf Hf O O O O Hf O O Hf O O Hf O Hf O O O Hf O O O O O Hf Hf O O O O O O O Hf O O O O O O O Hf Hf Hf Hf O O O O O Hf O O Hf Hf O O Hf Hf O O Hf Hf O Hf Hf O O O O O O O O O V O O O V O V V O O O V O O O O O Tc V Tc O O O", "tags": "000111011101001011000011101100111010001100010100101011000010011110001111122112112121112111222211122221122222211211121122211122222212112112111221111111111111111111111111111111", "positions_angstrom": [[0.65, 7.372, 8.937], [7.923, 1.244, 9.166], [8.606, 9.774, 6.153], [2.228, 2.999, 13.384], [3.18, 9.525, 10.711], [8.081, 6.665, 10.238], [7.054, 9.508, 6.596], [7.023, 6.78, 11.442], [8.158, 2.818, 9.514], [5.583, 6.213, 11.797], [3.577, 5.791, 7.528], [3.308, 8.262, 11.786], [9.646, 9.429, 8.46], [1.666, 3.479, 5.601], [8.944, 7.989, 10.407], [0.365, 2.667, 7.699], [0.273, 4.476, 12.377], [2.51, 7.051, 11.076], [6.63, 6.561, 7.331], [2.725, 1.775, 7.222], [2.504, 6.864, 6.929], [7.392, 6.573, 8.776], [2.616, 1.557, 12.82], [1.555, 0.929, 11.787], [6.771, 3.534, 12.027], [6.426, 0.661, 8.903], [5.714, 0.495, 10.364], [9.451, 4.207, 11.517], [10.016, 9.482, 6.892], [9.395, 3.806, 5.828], [9.488, 2.962, 10.452], [9.096, 5.453, 10.55], [5.239, 10.128, 12.992], [0.58, 0.2, 6.709], [6.415, 2.013, 12.452], [1.262, 1.297, 7.712], [8.175, 3.65, 8.141], [7.003, 2.709, 5.902], [6.91, 3.462, 10.388], [4.787, 5.838, 10.456], [0.353, 3.848, 6.552], [1.536, 0.612, 9.141], [5.041, 6.431, 7.62], [3.977, 1.634, 12.008], [3.737, 4.37, 6.782], [1.846, 6.604, 15.006], [5.783, 1.675, 6.211], [3.136, 2.977, 6.217], [8.252, 3.926, 12.58], [4.432, 2.27, 5.484], [2.628, 0.654, 14.252], [7.929, 3.869, 6.555], [3.182, 5.705, 10.481], [1.769, 10.377, 10.565], [6.676, 9.743, 8.168], [6.801, 7.912, 6.426], [5.627, 1.62, 7.846], [6.175, 0.134, 5.769], [7.64, 10.298, 17.077], [0.434, 5.36, 7.169], [0.163, 8.031, 6.476], [10.231, 8.513, 9.643], [0.584, 9.308, 10.735], [5.78, 4.753, 12.532], [2.76, 8.857, 13.154], [0.928, 6.899, 7.382], [2.892, 5.455, 8.959], [7.207, 5.324, 6.444], [5.39, 0.84, 11.934], [1.832, 4.423, 12.771], [2.678, 4.501, 11.401], [2.257, 5.547, 13.845], [7.27, 4.452, 18.054], [1.437, 0.341, 23.181], [10.181, 8.446, 25.191], [9.22, 4.508, 17.12], [6.533, 7.963, 19.81], [3.184, 1.758, 23.664], [6.744, 5.688, 16.523], [10.164, 1.539, 21.566], [6.685, 0.388, 25.135], [0.464, 7.288, 14.436], [10.182, 7.006, 23.667], [6.622, 9.361, 21.392], [6.676, 6.741, 21.541], [8.237, 5.154, 21.098], [4.932, 8.121, 23.377], [1.355, 1.744, 19.57], [1.577, 0.378, 21.054], [10.267, 9.581, 17.946], [4.933, 9.594, 24.766], [8.444, 5.592, 23.181], [3.183, 0.388, 25.137], [8.43, 8.118, 23.379], [4.178, 9.198, 14.526], [5.318, 0.425, 15.595], [5.728, 7.975, 15.089], [6.679, 8.447, 25.194], [4.933, 2.872, 23.374], [6.685, 5.637, 25.136], [4.933, 4.344, 24.764], [1.398, 5.513, 20.946], [10.035, 6.765, 21.257], [10.186, 5.637, 25.141], [3.183, 5.639, 25.139], [3.184, 8.448, 25.191], [8.444, 0.341, 23.181], [1.436, 5.591, 23.182], [10.185, 0.386, 25.139], [-0.268, 8.095, 19.708], [10.3, 4.23, 21.382], [8.434, 2.869, 23.379], [3.158, 6.633, 21.579], [10.439, 9.584, 20.992], [3.181, 9.446, 21.492], [1.433, 8.119, 23.38], [0.698, 4.592, 19.037], [3.322, 8.107, 20.062], [3.182, 7.008, 23.666], [6.681, 7.008, 23.667], [1.434, 9.594, 24.766], [1.724, 1.238, 16.95], [8.775, 1.1, 19.451], [6.715, 2.587, 17.207], [4.938, 0.345, 23.18], [10.185, 3.197, 25.188], [8.434, 9.592, 24.766], [6.682, 3.198, 25.19], [1.436, 2.869, 23.377], [1.436, 4.343, 24.766], [8.286, 10.473, 21.174], [3.186, 3.197, 25.19], [8.359, 8.941, 19.634], [5.019, 5.3, 21.08], [6.682, 1.759, 23.665], [9.616, 1.606, 16.994], [3.125, 3.68, 17.789], [8.437, 4.343, 24.765], [4.964, 0.241, 21.101], [6.706, 1.332, 21.437], [10.215, 2.819, 19.98], [10.185, 1.756, 23.664], [4.934, 5.594, 23.18], [3.134, 4.267, 20.513], [8.476, 7.875, 15.731], [6.596, 4.208, 21.514], [3.509, 9.89, 16.927], [4.823, 6.756, 19.665], [4.937, 9.337, 19.578], [6.507, 8.063, 17.697], [1.57, 7.132, 19.656], [6.838, 7.387, 16.226], [7.733, 1.58, 14.806], [0.327, 2.0, 14.727], [10.624, 9.911, 15.274], [3.809, 3.247, 19.128], [5.435, 3.066, 14.817], [9.736, 8.488, 14.636], [2.836, 0.384, 18.005], [9.961, 6.848, 18.042], [7.548, 6.051, 19.33], [5.373, 4.043, 19.153], [0.086, 5.387, 17.552], [1.283, 5.708, 16.31], [4.694, 7.481, 12.381], [2.158, 9.77, 19.211], [2.992, 7.646, 15.392], [3.31, 1.494, 21.546], [6.295, 1.87, 15.607], [1.156, 0.823, 15.299], [9.038, 0.296, 17.856], [9.096, 8.816, 13.247], [8.434, 3.697, 19.564], [4.064, 1.414, 18.921]]}, "run_times": ["melt and quench of 2 cells with the learned potential PET-MAD, 64 runs (174 atoms): 2,580 to 5,944 s each on 4 vCPUs (AMD EPYC, Intel Xeon).", "r²SCAN relaxation, 127 runs (174 atoms): 127 to 1,290 s each on 16 vCPUs (AMD EPYC, Intel Xeon).", "HSE06 single point, 4 runs (174 atoms): 1,443 to 2,003 s each on 16 vCPUs (Intel Xeon)."]}